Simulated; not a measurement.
{"formula": "Sc2TiInN", "space_group": "P4/mmm", "property": "magnetic ground state among collinear orders", "method": {"name": "r²SCAN", "program": "dft", "known_error": "On metals with no moment on V to Ni or in an f shell in our tests, it told rightly whether a magnet has a net moment or is an antiferromagnet in 4 of 7, gave moments to 7 of 18 that have no magnetic order, and made weak magnets' moments several times too large. Its competing phases and elements may have used any of our builds. Put on one zero, their energies agreed within 0.13 meV per atom in nine of ten, but about one magnetic run in fifty ended in another state."}, "notes": ["The moments are spins alone, and a site's is that within a sphere whose radius is about 0.4 of its atom's shortest bond.", "r²SCAN can give a metal moments that are too large, or that the real one lacks, and can choose the wrong order."], "caution": "Some of these results are doubtful; see the notes after them.", "structure": {"cell": {"a": 4.475, "c": 4.173}, "sites": [["Sc", "2e", 0, 0.5, 0.5], ["Ti", "1a", 0, 0, 0], ["In", "1c", 0.5, 0.5, 0], ["N", "1b", 0, 0, 0.5]], "relaxed_in": "r²SCAN", "starting_structure": "a calculated one from the Alexandria database"}, "values": {"magnetic_order": "antiferromagnetic", "kind_of_order_is_decided_in_this_method": true, "net_moment_μB_per_formula_unit": 0.0, "site_moments_μB": {"Ti": [0.51, -0.51]}, "list_of_orders": [{"order": "the ground state's order (spins opposed in none of the Ti–Ti pairs at 4.15 Å, all at 4.50 Å and none at 6.36 Å)", "energy_meV_per_magnetic_atom": -6.7}, {"order": "spins opposed in none of the Ti–Ti pairs at 4.15 Å, half at 4.50 Å and all at 6.36 Å", "energy_meV_per_magnetic_atom": -4.1}, {"order": "spins opposed in none of the Ti–Ti pairs at 4.15 Å, 3/4 at 4.50 Å and half at 6.36 Å", "energy_meV_per_magnetic_atom": -3.1}, {"order": "spins opposed in none of the Ti–Ti pairs at 4.15 Å, half at 4.50 Å and half at 6.36 Å", "energy_meV_per_magnetic_atom": -0.8}, {"order": "spins opposed in all of the Ti–Ti pairs at 4.15 Å, all at 4.50 Å and none at 6.36 Å", "energy_meV_per_magnetic_atom": -0.3}, {"order": "parallel spins (0.7 μB on Ti)", "energy_meV_per_magnetic_atom": 0}]}, "ground_state": {"method": "r²SCAN", "program": "dft", "energy_above_hull_meV_per_atom": 29}, "notes_on_the_results": {"notes": ["By their coarse meshes of k-points, the list's energies can be several meV off.", "Spins are parallel out to 4.17 Å, and opposed in all of the Ti–Ti pairs at 4.48 Å and in all at 6.12 Å. The spins form alternating (110) layers, 3.2 Å apart. The pairs that N bridges at over 140° are Ti–N–Ti at 4.17 Å (180°), all parallel.", "This is the lowest state found from 11 collinear starts. The list's distances and energies, per Ti, are from rougher runs with fewer k-points, on the structure relaxed from parallel spins. With the two compared states relaxed and with the full k-points, this state lies 10.1 meV per Ti below parallel spins. The list leaves out further states, from −0.2 up."]}}